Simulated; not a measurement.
{"step": "cyclo[C(CH2CH3)CH2CH2CH2CH2]* → cyclo[C(CH2CH3)CH2CH2CH2CH]* + H*", "face": "CoSi₂(110)", "about": "Part of a network of reactions for the thermal atomic layer deposition of CoSi2 on itself. The slab was cut from the crystal at rev-vdW-DF2's lattice (a = 5.349 Å), and is 7.6 Å thick, with its lowest 60% of atoms held and Co and Si outermost. In rev-vdW-DF2 its surface energy is 16% above that of the lowest face that was tried, (111), at chemical potentials midway between those of the film's equilibria with its two neighbouring solids. In rev-vdW-DF2's tests of this slab with Cl, CO and an adatom, a finer k-mesh than the energies' moved an energy of adsorption by up to 0.03 eV (1.8%), a wider cell (where the site was the same) by 0.02 eV (1.3%), and more held layers by 0.03 eV (1.8%), where the percentages are of those energies' mean size.", "method": "Plane-wave PAW DFT in our DFT code. rev-vdW-DF2 made the structures and vibrations, from starts that learned potentials proposed, and r²SCAN+rVV10, optB88-vdW and RPBE are single points on those structures. optB88-vdW is close kin to rev-vdW-DF2, so their agreement shows little, and RPBE has no dispersion, so it binds large fragments too weakly. A star marks what is adsorbed. Each fragment is alone in its cell on a clean face, where a film that grows is crowded and rough. Energies are electronic, with no zero-point energy unless they say so. The slab is Co30Si60, with its lowest 54 atoms held, in a cell of 1.21 nm² by 25 Å, with a dipole correction. Its k-mesh is 2×2 shifted for structures and 3×3 shifted for energies, which are extrapolated from a Gaussian smearing of 0.2 eV. Each energy had a search for lower electronic states. rev-vdW-DF2's also tested for a magnet, and the other methods have spin only where it found one. Wavenumbers are with the slab held still, so by the reduced mass the stretch of a bond to one of its atoms is too low, by up to about half where that atom is much the lighter. Reactants and products are each at their lowest found, and apart, from runs that aren't among those timed here. Atoms count as bonded within 1.22 times the sum of their covalent radii plus 0.1 Å, and hollows of different stacking aren't told apart.", "search": "The learned potential PET-MAD began 18 scans and 40 guesses with the bonds half made, and refined the lowest, which it also tried at 24 other places. Another learned potential climbed from 32 copies of the lowest tops. DFT tried 4 of the lowest paths, and a lower one may exist. Moves between sites and conformers are taken to be faster than the step. One calculator jumped between all these structures, which is the likely cause of any warning on its trajectory's energy.", "known_errors": ["Against 15 barriers of small molecules on Ru, Rh, Ir and NiAl, derived from measurements (three are those of functionals that match molecular beams, one of them RPBE), the mean absolute error was 0.41 eV (46% of the mean size) in rev-vdW-DF2, 0.50 (55%) in r²SCAN+rVV10, 0.35 (39%) in optB88-vdW and 0.16 (18%) in RPBE. On average rev-vdW-DF2 put the 7 from the gas 0.56 eV (77%) too low, the 5 splittings on the surface 0.29 eV (31%) too low and the 3 recombinations 0.28 eV (22%) too high. In rev-vdW-DF2, 29 differences between them of over 0.2 eV (0.87 on average) were 58% off, and 86% had the right sign. So rev-vdW-DF2 missed our pass mark (0.2 eV and 25%, with differences under 50% off and 85% right in sign). RPBE met it. Trends between faces are barely tested. No measured case had a halogen, a precursor or a large ligand, or was on Mo or a silicide.", "A random 162 steps were searched again on PET-MAD alone, about three times as hard and from another seed. In rev-vdW-DF2 its top was over 0.1 eV lower (about 14% of a typical barrier) in 24, and that much higher in 11. Only 10 of the lower ones were converged saddles that lead to the products, and those were at most 0.5 eV lower.", "As a test of the program alone, VASP made r²SCAN+rVV10 single points on the same structures for 1099 steps of smaller fragments without spin. Its barriers differed from our DFT code's by a mean 0.004 eV (0.6% of their mean size), and by at most 0.03."], "outcome": "The top is a saddle that was converged on DFT's forces, with a negative curvature along its mode. DFT relaxations from its two sides gave the structures before and after it. Those could stop at 0.05 eV/Å, so either may be a shelf and no true minimum.", "top_above_the_reactants_eV": {"rev-vdW-DF2": 0.61, "r²SCAN+rVV10": 0.57, "optB88-vdW": 0.71, "RPBE": 0.52, "range": "0.19 eV, 32% of their mean size (0.14 eV without RPBE)"}, "reaction_energy_eV": {"rev-vdW-DF2": -0.18, "r²SCAN+rVV10": -0.34, "optB88-vdW": -0.17, "RPBE": -0.05, "range": "0.29 eV, 157% of their mean size (0.17 eV without RPBE)", "signs": "agree"}, "rates": {"about": "By transition-state theory, at kT/h over the highest in free energy of the top and the two sides, with no tunnelling, diffusion or count of equivalent paths. Where two fragments meet, a constant is per site, and is to be multiplied by both coverages. The adsorbate's atoms vibrate harmonically on a rigid slab, with imaginary modes and those under 50 cm⁻¹ raised to that, which understates the entropy of what is loosely bound.", "°C": [200, 300, 400], "forward": {"rev-vdW-DF2_zero_point_change_to_the_top_eV": -0.12, "rev-vdW-DF2_prefactor_over_the_top_at_300_°C_per_s": "7.6e+12", "log10_rate_constant_per_s": {"rev-vdW-DF2": [7.6, 8.6, 9.3], "r²SCAN+rVV10": [8.0, 8.9, 9.6], "optB88-vdW": [6.6, 7.7, 8.5], "RPBE": [8.6, 9.4, 10.0], "range": [2.0, 1.7, 1.5], "range_without_RPBE": [1.4, 1.2, 1.1]}}, "backward": {"rev-vdW-DF2_zero_point_change_to_the_top_eV": -0.02, "rev-vdW-DF2_prefactor_over_the_top_at_300_°C_per_s": "2.3e+13", "log10_rate_constant_per_s": {"rev-vdW-DF2": [5.1, 6.6, 7.6], "r²SCAN+rVV10": [3.9, 5.6, 6.8], "optB88-vdW": [4.1, 5.8, 7.0], "RPBE": [7.5, 8.5, 9.3], "range": [3.6, 2.9, 2.5], "range_without_RPBE": [1.2, 1.0, 0.8]}}}, "in_rev-vdW-DF2": {"apart": {"cyclo[C(CH2CH3)CH2CH2CH2CH2]*": "C to 1 Si", "cyclo[C(CH2CH3)CH2CH2CH2CH]*": "C to 1 Si (×2)", "H*": "H to 1 Co and 1 Si"}, "along_the_path": {"before": {"eV_against_the_top_on_the_structures_mesh": -0.05, "parting_C9–H10_Å": 1.23, "bonded": "C to 1 Co (×2); H to 1 Co"}, "top": {"eV_against_the_top_on_the_structures_mesh": 0.0, "parting_C9–H10_Å": 1.5, "bonded": "C to 1 Co (×2); H to 1 Co and 1 Si"}, "after": {"eV_against_the_top_on_the_structures_mesh": -0.13, "parting_C9–H10_Å": 2.17, "bonded": "C to 1 Co; H to 1 Co and 1 Si"}}, "at_the_top": {"bonds_to_the_slab_Å": {"C8–Co(s)": [2.21], "C9–Co(s)": [2.17], "H10–Co(s)": [1.59], "H10–Si(s)": [1.86]}, "own_bonds_Å": {"C1–C5": 1.54, "C5–C8": 1.52, "C8–C9": 1.44, "C9–C12": 1.52, "C12–C15": 1.54, "C8–C18": 1.53, "C15–C18": 1.54}, "bader_charge_e": -0.21, "bader_charges_e": {"C1": 0.03, "C5": 0.04, "C8": -0.12, "C9": -0.11, "C12": 0.04, "C15": 0.03, "C18": 0.03}, "work_function_eV": {"clean": 5.09, "with_it": 4.21}, "d_band_centre_of_the_bonded_atoms_when_clean_eV": -1.17, "largest_move_of_a_slab_atom_Å": 0.43, "wavenumbers_cm-1": "612i 51 59 68 112 141 159 186 205 230 275 350 415 555 565 615 691 765 786 825 841 894 927 940 993 1021 1032 1038 1091 1109 1149 1176 1199 1206 1248 1263 1269 1290 1302 1354 1361 1415 1418 1423 1438 1447 1450 1615 2889 2902 2919 2921 2943 2949 2950 2954 2988 3002 3009 3011", "structure_Å": "C1 0.00 0.00 4.39; H2 0.31 -1.01 4.70; H3 -1.07 0.10 4.61; H4 0.54 0.72 5.03; C5 0.29 0.21 2.90; H6 -0.26 -0.56 2.33; H7 1.37 0.02 2.71; C8 -0.08 1.61 2.43; C9 -1.46 2.03 2.53; H10 -2.24 2.25 1.28; H11 -2.20 1.28 2.82; C12 -1.53 3.39 3.22; H13 -1.83 3.21 4.26; H14 -2.28 4.07 2.78; C15 -0.09 3.95 3.15; H16 0.00 4.67 2.32; H17 0.17 4.51 4.06; C18 0.82 2.73 2.93; H19 1.26 2.41 3.89; H20 1.67 2.95 2.26; Co(s) -0.94 1.95 0.42; Si(s) -2.98 3.38 0.00"}}, "run_times": ["a search for a fragment's poses with the learned potential PET-MAD (110 atoms): 766 s on 16 vCPUs (Intel Xeon).", "a search for a step's saddles with the learned potential PET-MAD (110 atoms): 959 s on 16 vCPUs (AMD EPYC).", "rev-vdW-DF2 search for a saddle and its ends in our DFT code, with the learned potential PET-MAD choosing the steps, 2 runs (110 atoms): 502 to 742 s each on 16 vCPUs (AMD EPYC).", "rev-vdW-DF2 relaxation of a slab in our DFT code (90 atoms): 25 s on 16 vCPUs (AMD EPYC).", "rev-vdW-DF2 single point on a slab in our DFT code, with a search for lower electronic states, 3 runs (90 to 110 atoms): 59 to 870 s each on 16 vCPUs (AMD EPYC, Intel Xeon).", "r²SCAN+rVV10 single point on a slab in our DFT code, with a search for lower electronic states, 2 runs (90 to 110 atoms): 132 to 164 s each on 16 vCPUs (AMD EPYC).", "optB88-vdW single point on a slab in our DFT code, with a search for lower electronic states, 2 runs (90 to 110 atoms): 131 to 154 s each on 16 vCPUs (Intel Xeon).", "RPBE single point on a slab in our DFT code, with a search for lower electronic states, 2 runs (90 to 110 atoms): 38 to 44 s each on 16 vCPUs (AMD EPYC).", "searches for saddles and their ends with a learned potential, and not DFT (110 atoms): 23 s on one shared H100.", "rev-vdW-DF2 force constants of an adsorbate by finite differences in our DFT code, 4 runs (110 atoms): 525 to 785 s each on 16 vCPUs (AMD EPYC, Intel Xeon)."]}